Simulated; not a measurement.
{"material": "amorphous Si₀.₇Al₀.₃O₁.₈₅ on GaN", "family": "amorphous insulators on GaN and silicon carbide", "design": {"channel": "GaN", "host": "Si", "guest": "Al", "share": 0.3, "nitrogen": 0}, "what": "one cell of amorphous Si₀.₇Al₀.₃O₁.₈₅", "formula": "Al12O74Si28", "method": "Quenched from the melt with the learned potential PET-MAD, which also gave the vibrations, and relaxed with its cell in r²SCAN (our DFT code). The gap with vibrations is from one snapshot, so its difference from the gap at rest is noisy. A gap is at Γ. It passes over one filled level for every 20 anions, and up to as many empty ones that are spread over fewer than ten atoms. The optical permittivity is from r²SCAN in VASP.", "check_against_measurements": {"summary": "Barriers for holes were compared with 18 photoemission values from three groups, mostly of simple oxides on GaN. A change of insulator within one group's values was 0.63 eV off, against 1.03 eV for predicting no change, but among the metal oxides alone it was hardly better than predicting no change. Barriers for electrons failed the same check (1.6 eV off, no better than no change), and oxynitrides, the interface's own dipole and the other properties are unchecked.", "properties": {"barrier for holes": {"bar": "missed, with an error in a change of 0.63 eV, where 0.5 was allowed and predicting no change gives 1.03", "least_change_taken_as_resolved": "0.65 eV"}}, "failed": {"barrier for electrons": "an error in a change of 1.63 eV, against a bar of 0.50 and 1.60 for predicting no change"}}, "caveats": ["The hybrid's gaps of these glasses can miss those of real films by about 2 eV either way. Silica's is 9.9 eV against a measured 8.9 (Afanas'ev and Stesmans, 2000), and MgO's barriers on GaN are 2.3 eV for holes and 0.1 for electrons, against a measured 1.2 and 2.8 (Supardan and colleagues, 2019)."], "caution": "Some of these results are doubtful; see the notes after them.", "quench_ps": 13.8, "partly_crystallised": false, "density_g_cm3": 2.446, "optical_permittivity_zz": 2.284, "gap_ev": {"r2scan": 5.439, "hse06": 6.563, "dielectric_dependent_pbe0": 9.28, "dielectric_dependent_pbe0_with_vibrations": 9.005}, "cations": {"Al": {"anions_around": 4.167, "median_bond_angstrom": 1.772}, "Si": {"anions_around": 4.0, "median_bond_angstrom": 1.62}}, "largest_force_left_ev_angstrom": 0.046, "structure_from_learned_potential": {"lattice_angstrom": [[11.599, 0.0, 0.0], [0.0, 11.599, 0.0], [0.0, 0.0, 11.599]], "sites_fractional": [["O", 0.3904, 0.647, 0.4449], ["O", 0.9751, 0.4474, 0.1312], ["O", 0.4422, 0.0935, 0.039], ["Si", 0.2504, 0.2039, 0.5447], ["O", 0.6882, 0.4482, 0.8939], ["Si", 0.4056, 0.1078, 0.899], ["Si", 0.3934, 0.366, 0.8724], ["O", 0.0969, 0.6308, 0.0223], ["Si", 0.9155, 0.0346, 0.7249], ["O", 0.2918, 0.0199, 0.8867], ["O", 0.6753, 0.3916, 0.6623], ["O", 0.841, 0.6031, 0.9802], ["O", 0.956, 0.1609, 0.6792], ["O", 0.7626, 0.4898, 0.4694], ["O", 0.2385, 0.0835, 0.4796], ["Si", 0.7905, 0.4598, 0.3362], ["Al", 0.4947, 0.3241, 0.6174], ["Si", 0.3541, 0.7194, 0.7242], ["O", 0.1595, 0.5332, 0.5233], ["Si", 0.8369, 0.0906, 0.1329], ["O", 0.7959, 0.576, 0.257], ["Al", 0.1796, 0.9635, 0.4168], ["Al", 0.7288, 0.8955, 0.6157], ["Si", 0.6756, 0.6317, 0.2108], ["O", 0.4352, 0.0113, 0.2399], ["O", 0.0625, 0.2534, 0.2137], ["O", 0.2749, 0.7353, 0.076], ["O", 0.5356, 0.4483, 0.5067], ["Si", 0.7388, 0.8834, 0.2179], ["O", 0.349, 0.2316, 0.8796], ["O", 0.7555, 0.9794, 0.1123], ["O", 0.1731, 0.3052, 0.4809], ["Al", 0.1878, 0.4957, 0.984], ["O", 0.1037, 0.0809, 0.0269], ["O", 0.2559, 0.8373, 0.4217], ["O", 0.9519, 0.0388, 0.1936], ["Si", 0.1225, 0.6243, 0.6236], ["O", 0.1269, 0.8601, 0.9623], ["Al", 0.087, 0.1113, 0.1902], ["O", 0.0699, 0.3638, 0.6992], ["O", 0.5037, 0.0815, 0.4297], ["Al", 0.4953, 0.4995, 0.0691], ["O", 0.8685, 0.4173, 0.7761], ["O", 0.2366, 0.6475, 0.6995], ["O", 0.6862, 0.3849, 0.2811], ["Si", 0.1847, 0.4337, 0.4305], ["Si", 0.6192, 0.1184, 0.4985], ["Al", 0.9998, 0.9029, 0.2709], ["Al", 0.4125, 0.9519, 0.1022], ["O", 0.4735, 0.6466, 0.7293], ["O", 0.4369, 0.6121, 0.9946], ["O", 0.0594, 0.2209, 0.8653], ["Si", 0.6065, 0.689, 0.7307], ["O", 0.2373, 0.4506, 0.1194], ["Si", 0.9961, 0.1243, 0.9406], ["Si", 0.0122, 0.3786, 0.2438], ["O", 0.6398, 0.9439, 0.2955], ["O", 0.6584, 0.6668, 0.8605], ["O", 0.4452, 0.4674, 0.2112], ["O", 0.6303, 0.8199, 0.6959], ["O", 0.4631, 0.3761, 0.7527], ["O", 0.5899, 0.1857, 0.6206], ["O", 0.7847, 0.1893, 0.2126], ["O", 0.564, 0.2129, 0.2197], ["Si", 0.0011, 0.4563, 0.7757], ["Al", 0.4351, 0.1628, 0.1799], ["O", 0.3425, 0.7702, 0.8552], ["O", 0.6419, 0.5625, 0.0809], ["O", 0.7727, 0.0169, 0.7219], ["O", 0.8877, 0.1575, 0.0194], ["O", 0.2657, 0.9645, 0.1028], ["Si", 0.3848, 0.7377, 0.9864], ["O", 0.8553, 0.8594, 0.2844], ["Al", 0.9678, 0.5446, 0.0231], ["O", 0.6892, 0.7623, 0.1674], ["Si", 0.679, 0.2459, 0.2825], ["O", 0.3267, 0.2601, 0.2093], ["O", 0.7239, 0.2361, 0.8155], ["Si", 0.2005, 0.9767, 0.9839], ["O", 0.0287, 0.9057, 0.4328], ["O", 0.0236, 0.5761, 0.711], ["O", 0.0639, 0.8005, 0.1756], ["O", 0.1346, 0.0044, 0.2798], ["O", 0.9576, 0.0203, 0.8579], ["Si", 0.738, 0.37, 0.7891], ["O", 0.2814, 0.4496, 0.8797], ["O", 0.1889, 0.18, 0.6712], ["Si", 0.3199, 0.3987, 0.2173], ["O", 0.473, 0.3794, 0.987], ["Si", 0.6615, 0.4917, 0.5632], ["O", 0.313, 0.4426, 0.3604], ["O", 0.6682, 0.6109, 0.6313], ["O", 0.0629, 0.7383, 0.5718], ["O", 0.5789, 0.6095, 0.3051], ["O", 0.9872, 0.9408, 0.6529], ["Si", 0.975, 0.8445, 0.5499], ["Si", 0.5151, 0.9673, 0.3503], ["Si", 0.3702, 0.7813, 0.474], ["Al", 0.6471, 0.1232, 0.7556], ["O", 0.5199, 0.0806, 0.8253], ["Al", 0.4614, 0.5358, 0.3725], ["O", 0.4769, 0.853, 0.4151], ["O", 0.3765, 0.2578, 0.5569], ["O", 0.105, 0.451, 0.3191], ["O", 0.9022, 0.3787, 0.3317], ["O", 0.0446, 0.464, 0.911], ["O", 0.6836, 0.0012, 0.5233], ["Si", 0.7109, 0.5742, 0.9491], ["Si", 0.072, 0.2282, 0.7244], ["O", 0.4703, 0.8375, 0.0331], ["O", 0.3688, 0.8055, 0.6147], ["Si", 0.1377, 0.7616, 0.0673], ["O", 0.688, 0.2087, 0.4176], ["O", 0.8403, 0.8162, 0.5546]]}, "structure_after_r2scan": {"lattice_angstrom": [[11.787, 0.134, 0.184], [0.134, 11.61, 0.029], [0.184, 0.029, 11.383]], "sites_fractional": [["O", 0.3893, 0.6461, 0.4467], ["O", 0.9855, 0.4581, 0.1343], ["O", 0.439, 0.0915, 0.0412], ["Si", 0.2524, 0.1979, 0.541], ["O", 0.6878, 0.4496, 0.8943], ["Si", 0.4064, 0.1079, 0.8993], ["Si", 0.3926, 0.3665, 0.8732], ["O", 0.0944, 0.6338, 0.0162], ["Si", 0.9158, 0.0352, 0.7273], ["O", 0.2962, 0.0216, 0.8862], ["O", 0.685, 0.394, 0.6622], ["O", 0.8397, 0.6016, 0.9749], ["O", 0.9566, 0.1605, 0.6787], ["O", 0.7553, 0.4877, 0.4613], ["O", 0.2433, 0.0792, 0.4723], ["Si", 0.7855, 0.4567, 0.3268], ["Al", 0.4876, 0.3201, 0.6132], ["Si", 0.3514, 0.7221, 0.7268], ["O", 0.1649, 0.5302, 0.5319], ["Si", 0.8379, 0.0898, 0.1334], ["O", 0.7924, 0.5738, 0.2475], ["Al", 0.18, 0.9618, 0.4126], ["Al", 0.7344, 0.8982, 0.6179], ["Si", 0.6739, 0.6338, 0.2067], ["O", 0.4347, 0.0131, 0.2448], ["O", 0.0658, 0.2572, 0.2119], ["O", 0.2707, 0.7277, 0.079], ["O", 0.5345, 0.4433, 0.5079], ["Si", 0.7422, 0.8833, 0.2168], ["O", 0.3502, 0.2325, 0.8806], ["O", 0.764, 0.9777, 0.1081], ["O", 0.1757, 0.301, 0.4799], ["Al", 0.1836, 0.4949, 0.9871], ["O", 0.1046, 0.0783, 0.0275], ["O", 0.2585, 0.8365, 0.4151], ["O", 0.9498, 0.0425, 0.1993], ["Si", 0.1266, 0.6239, 0.6314], ["O", 0.1328, 0.8612, 0.9605], ["Al", 0.0823, 0.1137, 0.1912], ["O", 0.0693, 0.3611, 0.6945], ["O", 0.5077, 0.075, 0.4391], ["Al", 0.498, 0.4996, 0.0656], ["O", 0.872, 0.4139, 0.7812], ["O", 0.2375, 0.6486, 0.7068], ["O", 0.6834, 0.386, 0.2703], ["Si", 0.183, 0.432, 0.4346], ["Si", 0.6207, 0.1183, 0.5002], ["Al", 0.9974, 0.9043, 0.2734], ["Al", 0.4107, 0.9507, 0.1069], ["O", 0.4728, 0.6535, 0.7294], ["O", 0.4387, 0.6109, 0.9899], ["O", 0.0606, 0.2188, 0.8639], ["Si", 0.6038, 0.693, 0.7251], ["O", 0.2365, 0.4555, 0.1238], ["Si", 0.9994, 0.1226, 0.9414], ["Si", 0.0136, 0.3818, 0.2464], ["O", 0.6395, 0.945, 0.293], ["O", 0.66, 0.6683, 0.8534], ["O", 0.4443, 0.47, 0.2115], ["O", 0.629, 0.8237, 0.6903], ["O", 0.4625, 0.3772, 0.75], ["O", 0.589, 0.1879, 0.6236], ["O", 0.777, 0.1859, 0.2117], ["O", 0.5592, 0.2148, 0.2186], ["Si", 0.002, 0.4529, 0.7773], ["Al", 0.4344, 0.1637, 0.1817], ["O", 0.3404, 0.7749, 0.8592], ["O", 0.6395, 0.5675, 0.0772], ["O", 0.7758, 0.0177, 0.7262], ["O", 0.892, 0.1614, 0.022], ["O", 0.2665, 0.9599, 0.1046], ["Si", 0.3826, 0.7354, 0.9899], ["O", 0.8546, 0.861, 0.2864], ["Al", 0.9668, 0.5498, 0.021], ["O", 0.6939, 0.7643, 0.1652], ["Si", 0.6715, 0.248, 0.2786], ["O", 0.3281, 0.2638, 0.2108], ["O", 0.7256, 0.2363, 0.8174], ["Si", 0.2047, 0.9753, 0.9845], ["O", 0.031, 0.9025, 0.433], ["O", 0.0252, 0.5756, 0.7173], ["O", 0.0622, 0.8014, 0.1764], ["O", 0.1307, 0.0055, 0.2783], ["O", 0.9587, 0.0197, 0.8609], ["Si", 0.7424, 0.3698, 0.7891], ["O", 0.2808, 0.4501, 0.8815], ["O", 0.1875, 0.1721, 0.6688], ["Si", 0.3209, 0.4021, 0.2176], ["O", 0.4711, 0.3783, 0.9873], ["Si", 0.6573, 0.4888, 0.5614], ["O", 0.3077, 0.4448, 0.3609], ["O", 0.6601, 0.6124, 0.6216], ["O", 0.069, 0.7382, 0.5769], ["O", 0.5768, 0.6113, 0.303], ["O", 0.9897, 0.9403, 0.6553], ["Si", 0.9791, 0.8423, 0.554], ["Si", 0.5156, 0.9656, 0.3524], ["Si", 0.3689, 0.7811, 0.4723], ["Al", 0.6493, 0.1265, 0.7588], ["O", 0.5234, 0.0804, 0.8273], ["Al", 0.4608, 0.5369, 0.3696], ["O", 0.4774, 0.8495, 0.4142], ["O", 0.3751, 0.2513, 0.5553], ["O", 0.0955, 0.4513, 0.3315], ["O", 0.896, 0.3742, 0.3244], ["O", 0.0457, 0.4604, 0.9129], ["O", 0.6963, 0.007, 0.5232], ["Si", 0.7119, 0.5765, 0.944], ["Si", 0.0709, 0.2254, 0.7205], ["O", 0.4655, 0.8312, 0.0409], ["O", 0.3613, 0.8084, 0.6146], ["Si", 0.1372, 0.7605, 0.0658], ["O", 0.6778, 0.2148, 0.4167], ["O", 0.847, 0.8149, 0.561]]}, "notes_on_the_results": {"known_limit": "Against 12 measured cases on GaN and SiC, ten of this method's conduction edges were within about 0.8 eV, as often high as low. MgO's was about 3 eV too low, and that of an oxide of Al and Ti 1.5 eV too high. So a change in the barrier for electrons between insulators was no better than predicting none. "}, "run_times": ["r²SCAN and HSE06 on the channel's crystal in our DFT code (4 atoms): 11 s on 16 vCPUs (Intel Xeon).", "melt, quench and vibrations of the glass with PET-MAD, 6 runs (114 atoms): 998 to 3,211 s each on 4 vCPUs (AMD EPYC, Intel Xeon).", "r²SCAN relaxation of the glass in our DFT code, 6 runs (114 atoms): 89 to 119 s each on 16 vCPUs (AMD EPYC).", "levels of the glass in our DFT code, once with HSE06 and twice with dielectric-dependent PBE0, 6 runs (114 atoms): 182 to 553 s each on 16 vCPUs (AMD EPYC).", "melt and quench of the insulator on the channel with PET-MAD, 10 runs (291 atoms): 747 to 2,075 s each on 16 vCPUs (AMD EPYC, Intel Xeon).", "r²SCAN relaxation of the stack in our DFT code, 10 runs (381 atoms): 231 to 730 s each on 16 vCPUs (AMD EPYC)."]}